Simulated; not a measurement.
{"material": "amorphous Fe₆₈B₁₆Ni₁₄Si₂", "nominal_atomic_percent": {"B": 16.0, "Fe": 68.0, "Ni": 14.0, "Si": 2.0}, "how_its_cells_were_made": "The learned potential PET-OMat-S 1.0 cooled 4 melts of about 100 atoms (starting temperature 2600 to 2700 K) at 72 to 73 K/ps, with its pressure corrected to DFT's, to 45% of their starting temperature, and then to 300 K in a few ps. VASP, in r²SCAN at one k-point, with collinear spin from a ferromagnetic start, then relaxed each glass's atoms and volume at 0 K. So fast a quench leaves more disorder than a real glass has, and the composition may really crystallise or unmix.", "cell": "Number 3 of 4. One cell's values scatter about the glass's.", "atoms_in_the_cell": {"B": 16, "Fe": 68, "Ni": 14, "Si": 2}, "structure": {"method": "A learned potential's quench, relaxed in r²SCAN by VASP.", "cubic_cell_side_angstrom": 10.263, "positions_angstrom": {"B": [[1.25, 9.93, 9.97], [6.77, 7.63, 9.04], [6.57, 0.87, 5.25], [5.8, 2.01, 0.83], [7.57, 7.08, 2.69], [2.87, 1.16, 3.37], [3.37, 2.84, 3.94], [5.95, 7.05, 6.16], [7.4, 8.49, 3.87], [0.99, 4.2, 1.5], [5.13, 9.96, 8.77], [4.31, 8.0, 3.72], [9.33, 9.21, 6.55], [2.07, 8.4, 6.34], [1.01, 5.42, 6.95], [4.07, 1.9, 0.21]], "Fe": [[5.17, 5.14, 5.9], [7.89, 2.18, 0.37], [4.89, 8.15, 10.02], [8.64, 8.4, 8.33], [9.36, 3.79, 2.53], [7.78, 8.02, 5.83], [7.63, 4.9, 5.75], [9.08, 8.76, 2.75], [0.88, 9.18, 7.98], [2.29, 7.01, 7.86], [10.1, 8.3, 0.24], [7.48, 3.92, 8.77], [3.06, 4.93, 7.14], [3.35, 2.73, 8.55], [3.59, 8.99, 7.62], [9.22, 6.82, 4.21], [1.13, 3.18, 6.9], [3.53, 6.09, 3.94], [1.22, 8.04, 2.64], [0.37, 6.62, 8.99], [9.7, 4.43, 0.05], [3.91, 2.91, 6.15], [6.56, 0.46, 3.02], [1.35, 1.55, 9.05], [1.53, 6.7, 5.25], [5.56, 1.78, 9.03], [3.27, 0.18, 9.41], [10.12, 0.9, 6.83], [2.39, 8.21, 10.13], [0.23, 2.3, 0.8], [5.22, 4.19, 8.18], [9.41, 6.34, 1.7], [7.49, 7.8, 0.7], [8.96, 1.4, 2.75], [4.9, 0.62, 6.87], [2.01, 1.68, 5.12], [5.92, 8.46, 2.33], [9.48, 0.26, 9.37], [1.47, 4.42, 8.96], [1.5, 6.08, 0.78], [5.11, 4.03, 3.82], [7.52, 5.05, 3.41], [3.18, 4.63, 2.16], [3.93, 7.48, 5.77], [2.36, 0.78, 1.3], [2.22, 4.28, 4.91], [5.67, 9.21, 4.95], [7.5, 2.61, 4.42], [10.1, 2.48, 4.6], [4.74, 6.61, 7.94], [4.31, 2.11, 2.22], [3.58, 5.67, 9.95], [6.07, 6.79, 4.19], [8.44, 6.26, 9.54], [8.51, 10.22, 4.69], [8.72, 2.82, 6.5], [0.92, 0.28, 3.51], [5.25, 0.07, 0.71], [4.74, 1.34, 4.49], [3.0, 9.61, 4.9], [9.68, 2.71, 8.72], [7.51, 4.74, 0.98], [5.49, 6.01, 1.88], [3.89, 9.74, 2.63], [9.83, 7.04, 6.72], [0.94, 5.45, 3.22], [7.53, 0.02, 6.82], [7.2, 6.29, 7.55]], "Ni": [[0.5, 8.93, 5.22], [6.99, 9.81, 9.3], [2.45, 0.82, 7.11], [5.97, 8.59, 7.47], [6.71, 2.97, 2.29], [10.03, 4.78, 5.33], [1.61, 2.8, 2.85], [2.52, 3.18, 0.49], [5.05, 3.85, 0.45], [6.05, 5.87, 9.78], [3.53, 7.37, 1.85], [9.44, 4.86, 7.7], [7.95, 10.09, 1.13], [6.31, 2.57, 6.57]], "Si": [[0.05, 10.25, 1.41], [7.73, 1.61, 8.33]]}}, "density": {"method": "The volume that VASP's r²SCAN gave after the learned potential's quench.", "known_error": "Against 31 measured amorphous metals it was 3% high on average, and its root-mean-square error in a change was 9%.", "g_per_cm3": 7.45}}